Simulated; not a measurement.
{"title": "Solution and diffusion of Br in amorphous WN", "host": "amorphous WN", "guest": "Br", "method": "Plane-wave PAW DFT in VASP 6.6.1, as means over periodic cells of 100 to 120 atoms that learned potentials quenched. The learned potential PET-MAD-S 1.6 mapped the guest's sites and hops. r²SCAN chose among them, and relaxed the lowest site and the highest saddle. PBEsol and RPBE are single points on those structures, scaled to their own volumes of the host, and may themselves prefer others. The searches, relaxations and vibrations used 400 eV, the k-point (¼, ¼, ¼), Gaussian smearing of 0.15 eV and, for most elements, cheaper PAW files. The final single points used 500 eV, a shifted 2×2×2 mesh and smearing of 0.1 eV, extrapolated to none, with the files N_GW_new, Br_GW, W_sv. Atoms were moved without spin. r²SCAN's final run was repeated from starting moments for the glass alone, and for another structure if that or a rough test of its own gained over 0.01 eV. The lower counts, and the other methods have no spin. r²SCAN favours moments, so a few μB in a cell needn't mean that the real glass is magnetic. The potential's own forces on the glass alone were subtracted from it, and we added weak springs against the glass's rearrangements, which it puts too low. Sites and tops were ranked by DFT's single points, less the potential's estimate of their further relaxation, and it also chose the steps of DFT's relaxations. The highest saddle was converged on DFT's forces, has a negative curvature along its mode, and was relaxed to both sides. The energies of the other sites and tops are r²SCAN's single points at structures that the potential relaxed, and so are too high, and can lie over the converged saddle. The chain's neighbours and jumps are all the potential's, and its sample of places is spread evenly over the potential's ranking.", "lab_check": "This sort of case hasn't been checked against measurements. For H in metallic glasses, the same calculation mostly gave barriers that were too high, by 30 to 80%, and too low a D.", "known_errors": "Six cells with H, O or F were repeated in r²SCAN in four ways: on a 3×3×3 mesh, at 600 eV with more exact PAW files, relaxed on the final settings, and in a second program (our DFT code). The activation energy of diffusion moved by at most 0.08 eV or 6%, and the solution energy by at most 0.03 eV or 14% for H, and 0.11 eV or 3% for O and F. The search can err by more. A harder map, from another seed, changed neither energy in three cells with H. In six with O or F it left the solution energy alone, and changed the activation energy by −7 to +3%, or once by −13% through a fall of the glass's own. In three with Cl it moved the solution energy by −0.9 to +0.2 eV (up to 70%), and the activation energy by −8 to +39%. Relaxing four more sites in DFT gave a lower total energy in 2 of 12 cells with O or F, by 8 and 24% of the activation energy, perhaps through falls of the glass's own. No other guest had these tests. They came before a further search, with the guest in each host atom's place, which a cell names if it had it. Between the cells of one glass, the activation energy of diffusion has a standard deviation of about 15%. The solution energy's is 0.06 eV for H in alloys and 0.2 eV in nitrides and carbides (of a typical 0.4 eV), 0.2 to 0.3 eV for N, O and F (about 10%), 0.3 to 0.4 eV for B, C and Cl (35 to 50%), and 0.2, 0.45 and 0.7 eV for He, S and Ar (about 20%). Br's is 0.7 eV, as large as its typical value. A smaller difference between two hosts may be chance.", "the_host": {"cells": "3 periodic cells with no surface, chosen from four or five for a low energy and no strong Bragg peak, though so small a cell can be partly ordered or demixed. Learned potentials quenched them from the melt (NEP89, under 1 GPa, at about 200 and 500 K/ps; PET-MAD-S 1.6 at about 300 K/ps), with springs to keep hot anions from pairing. The learned PET-MAD-S 1.6 annealed each briefly and kept whichever of 360 or more local disturbances, swaps of unlike atoms among them, lowered it, and r²SCAN relaxed it to about zero stress, in our DFT code, which also gave its density and modulus. Such a glass can still settle further, and a deposited film can be more porous, less pure or crystalline.", "atoms_in_a_cell": {"N": 56, "W": 56}, "density_g_cm3": 14.01, "rough_bulk_modulus_GPa": 280.0}, "definitions": "The guest is one added, neutral atom in a cell of fixed size. No atom is taken out, so a slow reaction with the film could end lower. Its solution energy is that of the lowest site found, over the glass and one atom's share of Br₂ gas, in the same method. The activation energy of permeation is that of the highest saddle on the lowest chain of hops found that repeats without end, in whichever direction is easiest, from the same zero, and can be negative. That of diffusion is the difference of the two. Both are for a dilute guest that has found the lowest site, with no pores, surfaces or other guests, and none of the three includes vibrations. A chain restores the glass once in each period, so any easier way that leaves it changed, as by trading places with its atoms, is missed. Sites at which the potential shows that the glass has had a fall of its own aren't used. Where DFT still finds that the glass's moves at the site or the saddle lower it without the guest, that energy counts from the lower glass. The guest's own damage can hide such a fall, and none is taken out of the total energies of the chain and the other places. Vibrations are the guest's own, harmonic, with the host held, and at the saddle the two highest count. All three can be real there, since the unstable mode also moves the host. A zero-point term is to be added to its energy. D can be off by several orders of magnitude, and by most when cold. It's the chain's mean squared jump times the quantum harmonic rate from the lowest site over the highest saddle, with no tunnelling, no other sites filled and no other saddles. Its mean over the cells is geometric. A partial volume comes from the rise in pressure and the host's rough bulk modulus, and so does the estimated change at a relaxed volume, which isn't included in any value. Neighbours are at most 15% farther than the nearest atom, or 28% once each distance is divided by the sum of the two covalent radii. atoms_near gives the x, y and z from the guest, in Å, of the atoms within 3.4 Å. Charges are Bader's.", "means_over_the_cells": {"solution_energy_eV": {"RPBE": 0.89}, "zero-point_terms_eV": {"r²SCAN": {"solution_energy": 0.02}}, "log10_of_the_ideal_gas's_pressure_in_bar_that_half_fills_the_lowest_site": {"25 °C": {"r²SCAN": 25.9, "PBEsol": 18.1, "RPBE": 40.5, "spread": 22.4}, "100 °C": {"r²SCAN": 22.6, "PBEsol": 16.4, "RPBE": 34.3, "spread": 17.9}, "400 °C": {"r²SCAN": 16.7, "PBEsol": 13.2, "RPBE": 23.1, "spread": 9.9}}}, "methods_agree_on_the_sign_of": {"solution_energy": true}, "by_cell": {"cell 1": {"search": "On the potential, 220 starts, 100 shakes of the lower sites and 645 rough paths gave sites at 90 places over 1 Å apart, and 51 saddles. No saddles were found to join 38 of the paths that were refined, which count by their highest points. Of its 248 minima, 45 weren't used, as the glass there had made a move that, on the potential, also lowers it without the guest. In its further search for the lowest site, 1527 starts had the guest in a host atom's place, and that atom in a hole beside it.", "solution_energy_eV": {"RPBE": 1.93}, "no_activation_energy": "DFT converged no saddle at the highest top of the lowest chain. r²SCAN's single point at the potential's structure for that top lies 6.48 eV over the lowest site, in total energy on the searches' settings.", "r²SCAN": {"lowest_site": {"neighbours_Å": "W 2.55, W 2.58, W 2.58, N 2.63, N 2.71, N 2.81, N 2.81, W 3.02, W 3.21, W 3.22", "charge_e": -0.43, "cell's_moment_μB": {"with_the_guest": 0.0, "glass_alone": 0.0}, "wavenumbers_per_cm": "177, 204, 216", "partial_volume_Å³": 17.0, "estimated_change_at_a_relaxed_volume_eV": -0.38, "host's_largest_move_Å": "N 1.81", "without_the_guest": "the glass relaxes to another state, at +0.82 eV on the searches' settings"}, "total_energies_over_the_lowest_site's_on_the_searches'_settings_eV": {"an_even_sample_of_the_places": [["4 N, 6 W", 1.74], ["3 N, 5 W", 2.74], ["2 N, 7 W", 3.09], ["4 N, 5 W", 3.48], ["2 N, 5 W", 3.42], ["3 N, 3 W", 4.42], ["5 N, 6 W", 5.83], ["3 N, 4 W", 6.12], ["3 N, 5 W", 6.69], ["2 N, 4 W", 7.52]]}}}, "cell 2": {"search": "On the potential, 220 starts, 100 shakes of the lower sites and 1,598 rough paths gave sites at 100 places over 1 Å apart, and 41 saddles. No saddles were found to join 19 of the paths that were refined, which count by their highest points. Of its 333 minima, 8 weren't used, as the glass there had made a move that, on the potential, also lowers it without the guest. In its further search for the lowest site, 1506 starts had the guest in a host atom's place, and that atom in a hole beside it.", "solution_energy_eV": {"RPBE": 0.19}, "no_activation_energy": "DFT converged no saddle at the highest top of the lowest chain. r²SCAN's single point at the potential's structure for that top lies 7.89 eV over the lowest site, in total energy on the searches' settings.", "r²SCAN": {"lowest_site": {"neighbours_Å": "W 2.62, W 2.65, N 2.77, N 2.97, W 2.99, W 3.03, W 3.06, W 3.10, W 3.26, W 3.27", "charge_e": -0.56, "cell's_moment_μB": {"with_the_guest": 0.0, "glass_alone": 0.0}, "wavenumbers_per_cm": "100, 164, 189", "partial_volume_Å³": 10.9, "estimated_change_at_a_relaxed_volume_eV": -0.23, "host's_largest_move_Å": "N 2.23", "without_the_guest": "the glass relaxes to another state, at -0.09 eV on the searches' settings", "atoms_near": "W 2.04 -1.38 0.89; W -0.27 2.37 -1.15; N -2.45 -1.26 -0.28; N 1.22 -0.56 2.65; W -0.73 2.05 2.04; N 1.75 2.32 -0.84; W -0.52 -1.54 2.56; W -2.85 0.83 -0.73; N -0.13 -2.88 1.04; N 1.48 0.55 -2.67; W 2.88 0.53 -1.01; N -1.53 1.38 -2.36; N -1.36 0.38 2.85; N -1.01 -1.39 -2.76; W 0.94 -1.30 -2.84; W 2.16 1.09 2.20"}, "total_energies_over_the_lowest_site's_on_the_searches'_settings_eV": {"an_even_sample_of_the_places": [["4 N, 4 W", 2.77], ["2 N, 4 W", 3.9], ["4 N, 8 W", 5.41], ["5 N, 7 W", 5.04], ["3 N, 6 W", 5.51], ["5 N, 6 W", 5.44], ["3 N, 4 W", 6.58], ["2 N, 4 W", 5.96], ["3 N, 5 W", 6.56], ["2 N, 4 W", 9.55]]}}}, "cell 3": {"search": "On the potential, 220 starts, 100 shakes of the lower sites and 967 rough paths gave sites at 102 places over 1 Å apart, and 16 saddles. No saddles were found to join 18 of the paths that were refined, which count by their highest points. In its further search for the lowest site, 1472 starts had the guest in a host atom's place, and that atom in a hole beside it.", "no_activation_energy": "DFT converged no saddle at the highest top of the lowest chain. r²SCAN's single point at the potential's structure for that top lies 8.34 eV over the lowest site, in total energy on the searches' settings.", "r²SCAN": {"lowest_site": {"neighbours_Å": "W 2.55, W 2.73, N 2.79, N 2.81, W 2.84, N 2.88", "charge_e": -0.47, "cell's_moment_μB": {"with_the_guest": 0.0, "glass_alone": 0.0}, "wavenumbers_per_cm": "144, 156, 215", "partial_volume_Å³": 31.7, "estimated_change_at_a_relaxed_volume_eV": -1.01, "host's_largest_move_Å": "W 1.87", "without_the_guest": "the glass relaxes to another state, at +0.22 eV on the searches' settings"}, "total_energies_over_the_lowest_site's_on_the_searches'_settings_eV": {"an_even_sample_of_the_places": [["3 N, 6 W", 3.03], ["6 N, 5 W", 4.21], ["2 N, 2 W", 4.31], ["4 N, 4 W", 3.78], ["2 N, 4 W", 5.72], ["1 N, 5 W", 5.78], ["4 N, 5 W", 5.74], ["4 N, 4 W", 5.8], ["4 N, 5 W", 7.12], ["2 N, 4 W", 7.96]]}}}}, "doubts": ["Some of these results are doubtful; see the notes after them."], "notes_on_the_results": {"doubts": ["In cell 1, at the lowest site one of the host's N atoms has moved 1.8 Å, to another place. The search can miss lower sites of that sort, and the way to this one wasn't calculated.", "In cell 2, some or all of the glass's moves at the lowest site lead, without the guest, to a state 0.10 eV lower in r²SCAN. That energy counts from the lower glass, and the values that rest on it are unsure by as much.", "In cell 2, at the lowest site one of the host's N atoms has moved 2.2 Å, to another place. The search can miss lower sites of that sort, and the way to this one wasn't calculated.", "In cell 3, at the lowest site one of the host's W atoms has moved 1.9 Å, to another place. The search can miss lower sites of that sort, and the way to this one wasn't calculated."]}, "run_times": ["r²SCAN relaxation of the glass alone, in VASP, 3 runs (112 atoms): 416 to 536 s each on 16 vCPUs (AMD EPYC, Intel Xeon).", "a map of the guest's sites and hops on the learned potential PET-MAD-S 1.6, 3 runs (113 atoms): 7,607 to 10,778 s each on 32 vCPUs (AMD EPYC, Intel Xeon).", "r²SCAN single points, relaxations and vibrations at the guest's sites, in VASP, 4 runs (113 atoms): 595 to 2,856 s each on 32 vCPUs (AMD EPYC, Intel Xeon).", "final r²SCAN single point without spin, in VASP, 7 runs (112 to 113 atoms): 1,016 to 1,559 s each on 32 vCPUs (AMD EPYC, Intel Xeon).", "final r²SCAN single point with spin, in VASP, 3 runs (112 atoms): 1,333 to 1,586 s each on 32 vCPUs (AMD EPYC, Intel Xeon).", "r²SCAN single points with and without spin, in VASP, 4 runs (112 to 113 atoms): 388 to 532 s each on 16 vCPUs (Intel Xeon).", "final PBEsol single point without spin, in VASP, 7 runs (112 to 113 atoms): 337 to 572 s each on 32 vCPUs (AMD EPYC, Intel Xeon).", "final RPBE single point without spin, in VASP, 7 runs (112 to 113 atoms): 387 to 530 s each on 32 vCPUs (AMD EPYC, Intel Xeon).", "r²SCAN relaxation of the glass with its guest taken out, in VASP, 15 runs (112 atoms): 668 to 1,712 s each on 16 vCPUs (AMD EPYC, Intel Xeon).", "r²SCAN single points, saddles and vibrations along the guest's chains of hops, in VASP, 3 runs (113 atoms): 12,245 to 15,797 s each on 32 vCPUs (AMD EPYC).", "the guest in the host's atoms' places, on the learned potential PET-MAD-S 1.6, 3 runs (113 atoms): 2,547 to 4,504 s each on 32 vCPUs (AMD EPYC, Intel Xeon).", "r²SCAN single points of the guest's gas or crystal, in VASP (2 atoms): 250 s on 16 vCPUs (Intel Xeon).", "PBEsol single points of the guest's gas or crystal, in VASP (2 atoms): 216 s on 16 vCPUs (AMD EPYC).", "RPBE single points of the guest's gas or crystal, in VASP (2 atoms): 210 s on 16 vCPUs (Intel Xeon)."]}